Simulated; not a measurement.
{"formula": "Mg2NiIr3Si4", "space_group": "P-4m2", "property": "electric field gradients and quadrupole couplings", "method": {"name": "r²SCAN", "program": "dft", "known_error": "These runs use's own PAW data, which differ from the ground state's."}, "notes": ["The gradients are for atoms at rest. Vzz is the tensor's principal value of largest size. A coupling is the size of eQVzz/h, for the isotope's tabulated quadrupole moment Q (Stone, IAEA, INDC(NDS)-0833, 2021). A site's number counts its element's sites in the structure's order.", "Spin–orbit coupling is left out, which can move the gradients at and beside Ir. In our tests it moved some heavy elements' by next to nothing, and Bi's in Bi₂Se₃ by over half."], "caution": "Some of these results are doubtful; see the notes after them.", "structure": {"cell": {"a": 3.813, "c": 10.405}, "sites": [["Mg", "2g", 0, 0.5, 0.2417], ["Ni", "1a", 0, 0, 0], ["Ir", "1b", 0.5, 0.5, 0], ["Ir", "2g", 0, 0.5, 0.6398], ["Si", "1c", 0.5, 0.5, 0.5], ["Si", "1d", 0, 0, 0.5], ["Si", "2g", 0, 0.5, 0.8683]], "relaxed_in": "r²SCAN", "starting_structure": "a calculated one from the Alexandria database"}, "values": {"sites": {"Mg": {"Vzz_1e21_V_per_m2": 0.83, "asymmetry": 0.07, "isotope": "25Mg", "quadrupole_coupling_size_MHz": 4.0, "highest_NQR_line_MHz": 1.2}, "Ni": {"Vzz_1e21_V_per_m2": null}, "Ir1": {"Vzz_1e21_V_per_m2": 13.1, "asymmetry": 0.0, "Vzz_axis": "along c", "isotope": "191Ir", "quadrupole_coupling_size_MHz": 258, "highest_NQR_line_MHz": 129}, "Ir2": {"Vzz_1e21_V_per_m2": -23.4, "asymmetry": 0.18, "Vzz_axis": "along c (towards a neighbouring Si)", "isotope": "191Ir", "quadrupole_coupling_size_MHz": 462, "highest_NQR_line_MHz": 232}, "Si1": {"Vzz_1e21_V_per_m2": -2.07, "asymmetry": 0.0}, "Si2": {"Vzz_1e21_V_per_m2": -2.07, "asymmetry": 0.0}, "Si3": {"Vzz_1e21_V_per_m2": -3.38, "asymmetry": 0.71}}}, "ground_state": {"method": "r²SCAN", "program": "dft", "energy_above_hull_meV_per_atom": 54, "magnetic_order": "none"}, "notes_on_the_results": {"notes": ["In 10²¹ V/m², Vzz comes out as +0.04 (asymmetry 0.00) at Ni. That isn't given as a value, since it changes much with the k-points.", "By Löwdin's projections in the DFT code, Ir1's d orbitals hold 8.23 electrons, and dxy + dx²−y² − (dxz + dyz)/2 − dz² is −0.10, with z along the axis of Vzz; Ir2's d orbitals hold 8.28 electrons, and dxy + dx²−y² − (dxz + dyz)/2 − dz² is +0.13, with z along the axis of Vzz. These counts move charge from anions to cations, so they compare only between sites with like neighbours, and to about 0.03 electron. A positive imbalance makes Vzz more positive, but uneven p orbitals, which aren't counted, often outweigh it.", "The gradient at Ir1 and Ir2 is less sure than the known error says.", "At Mg, Si1, Si2 and Si3, a coarser mesh of k-points may change the gradient by up to a quarter, or by 0.04 × 10²¹ V/m² where it is small."]}, "run_times": {"this_property": ["r²SCAN single point with electric field gradients (10 atoms, 2,560 k-points): 67 s on 4 vCPUs (Intel Xeon).", "r²SCAN single point with electric field gradients on a coarser k-mesh as a check (10 atoms, 1,200 k-points): 27 s on 4 vCPUs (Intel Xeon).", "r²SCAN single point (10 atoms, 588 k-points): 42 s on 4 vCPUs (AMD EPYC).", "Together these used 9.1 vCPU-minutes."]}}